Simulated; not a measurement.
{"formula": "SrCO3", "space_group": "P2_1/m", "property": "refractive index and optical absorption", "method": {"name": "r²SCAN by independent particles, moved to HSE06's gap, without excitons, local fields, phonons or spin–orbit coupling", "program": "dft", "known_error": "In our tests on 54 crystals with direct gaps over 1.2 eV, it missed the refractive index measured below the gap by 3% on average, while Abbe numbers were about a quarter too high, and absorption near the edge was often only half the measured."}, "notes": ["Local fields, which are strong in a molecule or a molecular ion, would lower the index most along its bonds, and can halve the birefringence, though they hardly changed a carbonate's.", "The onsets share the error of HSE06's gap. In our tests on 19 crystals other than halides to which it gave over 6 eV, HSE06 missed the measured gap, mostly an edge of absorption, by 0.65 eV on average, and was usually too narrow.", "Coordinates of k are in the reciprocal axes of the conventional cell.", "The remaining notes are on the crystal's structure and ground state.", "The gap in r²SCAN is typically 20 to 30% too narrow, by our tests."], "caution": "The crystal's structure or ground state is in some doubt; see the notes after the results.", "structure": {"cell": {"a": 4.298, "b": 5.081, "c": 6.419, "beta": 108.22}, "sites": [["Sr", "2e", 0.1082, 0.25, 0.2723], ["C", "2e", 0.5013, 0.25, 0.746], ["O", "2e", 0.8029, 0.25, 0.8683], ["O", "4f", 0.3554, 0.0307, 0.6785]], "relaxed_in": "r²SCAN", "starting_structure": "a guess, made by putting other elements into another crystal's structure, and relaxing or resizing it with learned potentials"}, "values": {"refractive_index_at_long_wavelengths": 1.62, "electronic_permittivity": 2.63, "refractive_index_at_589_nm": 1.63, "refractive_index_at_589_nm_by_polarisation": {"at 21° from c": 1.51, "at 8° from b": 1.69, "at 40° from a": 1.7}, "birefringence_at_long_wavelengths": 0.174, "birefringence_at_589_nm": 0.182, "abbe_number": 69, "onset_of_direct_absorption_at_1_per_μm_eV": 7.52, "onset_above_band_gap_eV": 1.0, "onset_of_direct_absorption_at_10_per_μm_eV": 8.22, "direct_absorption_at_589_nm_per_μm": 0, "efficiency_of_an_ideal_solar_cell_0.5_μm_thick_by_direct_absorption_percent": 0.0}, "measured": ["Measured on SrCO3 (Pnma): refractive index 1.61 (at 589 nm).", "Measured on SrCO3 (strontianite, Pnma): size of the birefringence 0.15 (single crystal, at 589 nm).", "Measured on SrCO3 (strontianite, Pnma): size of the birefringence 0.148 (at 589 nm, gamma minus alpha)."], "ground_state": {"method": "r²SCAN", "program": "dft", "energy_above_hull_meV_per_atom": 18, "magnetic_order": "none"}, "notes_on_the_results": {"notes": ["Every transition is moved up by 1.29 eV, which makes the least direct gap 6.67 eV, as in HSE06. The band gap in HSE06 is 6.52 eV, and without phonons nothing is absorbed between the two.", "The transition across r²SCAN's least direct gap, at a point near k = (0.32, 0, −0.45), is weak: its Kane energy 2|p|²/m is 0.02 eV, as a mean over polarisations. The first transition at that point whose mean Kane energy is 1 eV or more lies 1.90 eV higher.", "Direct absorption that is under 1 per μm, but can still matter in a thick piece, begins at the least direct gap of 6.67 eV.", "Some polarisation reaches 1 per μm at 7.38 eV, and at 8.17 eV all of them do, a spread of 0.79 eV. The first polarisation lies along b and the last at 16° from c, 90° apart.", "Up to 14 eV, the mean ε₂, smoothed by 0.1 eV, has peaks of 4.3 at 9.0 eV, 2.2 at 12.1 eV and 1.9 at 12.8 eV.", "The remaining notes are on the crystal's structure and ground state.", "The crystal's relaxation moved far from the starting structure.", "The crystal's relaxation began in space group P-1 with 20 atoms in the primitive cell, and ended within 0.03 Å of the higher symmetry of space group P2_1/m.", "The crystal lies 18 meV per atom above another structure of this formula, a measured one (COD 9008198) in space group Pnma."]}, "run_times": {"this_property": ["HSE06 single point with band energies (10 atoms, 40 k-points, bands at 4 k-points): 8 s on 16 vCPUs (AMD EPYC).", "r²SCAN single point with independent-particle optics (10 atoms, 150 k-points, 75-point k-mesh for the optics, 72 bands, k·p interpolation between the k-points): 32 s on 4 vCPUs (AMD EPYC).", "r²SCAN single point with independent-particle optics (10 atoms, 150 k-points, 1 k-point for the optics, 30 empty bands): 14 s on 4 vCPUs (AMD EPYC).", "Together these used 5.2 vCPU-minutes."]}}